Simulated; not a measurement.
{"material": "amorphous Si₉₀Ca₁₀ oxide", "nominal_atomic_percent": {"Ca": 3.45, "O": 65.52, "Si": 31.03}, "how_its_cells_were_made": "The learned potential PET-MAD-S 1.6 cooled 6 melts of about 100 atoms (starting temperature 4100 to 4400 K) at 91 to 97 K/ps, with its pressure corrected to DFT's, to 45% of their starting temperature, and then to 300 K in a few ps. VASP, in r²SCAN+rVV10 without spin, then relaxed each glass's atoms and volume at 0 K. Springs kept the hot anions from pairing. So fast a quench leaves more disorder than a real glass has, and the composition may really crystallise or unmix.", "cell": "Number 6 of 6. One cell's values scatter about the glass's.", "atoms_in_the_cell": {"Ca": 4, "O": 66, "Si": 31}, "structure": {"method": "A learned potential's quench, last relaxed in r²SCAN+rVV10 by our DFT code.", "cubic_cell_side_angstrom": 11.492, "positions_angstrom": {"Ca": [[4.45, 3.76, 6.97], [10.6, 10.08, 5.44], [3.79, 6.09, 1.25], [5.17, 0.42, 7.07]], "O": [[2.52, 0.12, 0.7], [1.95, 11.26, 3.26], [5.68, 0.47, 2.09], [0.22, 5.48, 7.56], [3.19, 9.06, 5.2], [8.26, 7.87, 2.34], [10.14, 3.54, 4.04], [9.89, 2.5, 8.47], [5.18, 7.03, 5.95], [9.47, 9.9, 0.85], [3.86, 1.84, 8.14], [8.51, 6.56, 7.63], [10.81, 7.81, 2.01], [7.6, 3.12, 4.25], [10.82, 0.7, 6.78], [10.85, 4.52, 9.87], [1.25, 1.91, 8.02], [1.54, 0.66, 5.62], [1.22, 4.03, 3.49], [6.93, 2.41, 0.75], [10.69, 7.72, 6.62], [10.58, 7.09, 9.21], [8.54, 1.7, 6.31], [2.96, 2.19, 3.93], [3.5, 6.77, 3.98], [4.36, 2.01, 0.38], [8.53, 10.32, 5.79], [1.19, 8.17, 3.74], [11.48, 0.19, 1.56], [6.34, 9.63, 1.05], [0.43, 3.05, 5.82], [3.71, 4.32, 2.43], [4.83, 4.64, 5.05], [5.18, 9.51, 10.21], [1.55, 6.14, 9.69], [6.15, 5.38, 7.86], [1.32, 9.43, 1.47], [9.26, 2.73, 11.02], [4.07, 10.09, 7.79], [3.98, 0.02, 4.97], [6.62, 10.31, 8.13], [8.77, 3.69, 1.92], [5.71, 7.9, 8.35], [8.28, 4.43, 9.19], [8.85, 0.14, 8.51], [1.78, 6.81, 1.47], [2.68, 4.0, 8.74], [8.46, 5.62, 3.72], [9.13, 9.07, 8.21], [6.17, 0.29, 11.01], [3.71, 6.12, 8.0], [6.03, 6.6, 3.44], [1.99, 2.53, 1.5], [4.72, 9.73, 3.16], [7.82, 9.88, 10.31], [7.25, 10.29, 3.44], [7.75, 8.03, 4.82], [1.72, 7.1, 6.03], [9.02, 0.99, 1.58], [3.97, 5.55, 10.62], [11.32, 5.58, 5.04], [6.07, 2.37, 6.39], [9.96, 10.13, 3.12], [8.06, 4.22, 6.54], [5.85, 9.84, 5.53], [2.21, 1.99, 10.39]], "Si": [[2.61, 0.71, 4.39], [0.08, 5.79, 9.16], [2.42, 7.73, 4.7], [9.69, 7.6, 7.96], [0.96, 7.96, 2.1], [5.24, 9.43, 8.58], [7.76, 5.14, 7.83], [7.39, 9.64, 4.95], [2.56, 2.37, 8.87], [7.61, 6.99, 3.57], [7.47, 2.85, 5.85], [1.46, 10.99, 1.73], [8.71, 4.03, 3.49], [8.12, 10.21, 8.75], [8.53, 2.44, 0.94], [5.76, 1.32, 0.7], [9.45, 1.26, 7.54], [2.55, 3.36, 2.82], [3.02, 5.48, 9.39], [4.43, 9.95, 4.74], [9.57, 3.54, 9.66], [5.16, 6.66, 7.52], [4.9, 6.12, 4.59], [0.66, 1.64, 6.57], [6.0, 10.41, 2.42], [2.77, 1.7, 0.37], [0.06, 4.04, 4.58], [0.27, 6.47, 6.29], [6.39, 10.18, 11.03], [9.56, 8.8, 2.08], [9.97, 11.18, 1.75]]}}, "density": {"method": "The volume that VASP's r²SCAN+rVV10 gave after the learned potential's quench.", "known_error": "It was 4% from the measured density (root mean square) in 45 oxide glasses and dense films.", "g_per_cm3": 2.28}, "thermal_conductivity": {"method": "Calculated by the harmonic theory of Allen and Feldman, in r²SCAN+rVV10 without spin, by our plane-wave PAW DFT code. That relaxed the cell's atoms again at its volume, to 0.003 eV/Å, and found its force constants by perturbation theory, at 500 eV and Γ. They were interpolated to 4×4×4 wavevectors, with the long-ranged forces of the Born charges. A mode's diffusivity sums its couplings to the others by the heat flux, and we gave that sum's delta function a Gaussian's standard deviation of 1.4 meV, which is four spacings of the lower half of the modes. The modes have Bose–Einstein statistics, and the structure is frozen at every temperature. Anharmonicity, the long free paths of sound waves, any electrons' heat and a film's interfaces are left out.", "known_error": "It usually reads low, and it failed its check on films. For about 55 bulk oxide glasses at room temperature, it gave a median 0.8 of the measured value, and 0.65 to 1.1 for eight in ten. About a quarter of those were measured as diffusivities, which we multiplied by our own heat capacities. For 19 oxide and nitride films the median was 0.8 too, but that range was 0.5 to 1.6, and it predicted the changes between one laboratory's films no better than assuming none. In–Zn and In–Ga–Zn oxides read 0.45 to 0.75, and no oxide of Hf or Zr could be checked. Other temperatures are nearly unchecked, and the cold values can be much lower still, as Si₃N₄'s was at 100 K.", "at_300_k_w_per_m_k": 0.865, "along_x_y_and_z_at_300_k_w_per_m_k": [0.876, 0.883, 0.836], "by_temperature_w_per_m_k": {"100 K": 0.443, "150 K": 0.609, "200 K": 0.722, "250 K": 0.804, "300 K": 0.865, "400 K": 0.949, "500 K": 1.0, "600 K": 1.04}}, "dielectric_response": {"method": "Perturbation theory in r²SCAN+rVV10 by our DFT code, on a shifted 2×2×2 mesh, with the ions' part from the harmonic modes at Γ. One soft mode can dominate that part in a cell.", "known_error": "These weren't themselves checked against measurements. In 356 oxide cells both constants were a median 2% above those of a method in VASP, whose static constant erred by about 25% against measured oxides. That one was 1.6 to 1.8 times too high for five of nine films with much La or Zr, and only 0.4 to 0.6 of the four highest measured constants, those of Nb₂O₅, SrTa₂O₆, LaLuO₃ and a bismuth borate.", "electronic_dielectric_constant": 2.21, "static_dielectric_constant": 4.54, "mean_born_charges_e": {"Ca": 2.29, "O": -1.62, "Si": 3.16}}, "run_times": ["r²SCAN+rVV10 relaxation, perturbation theory with a field and Allen–Feldman sums in our DFT code (101 atoms): 496 s on 16 vCPUs (AMD EPYC)."]}